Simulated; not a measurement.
{"formula": "PtTl2", "space_group": "I4/mcm", "property": "orbital make-up of the electronic states", "method": {"name": "r²SCAN, with Löwdin's projections of the states", "program": "our DFT code", "known_error": "In our tests on 61 crystals, our DFT code and VASP agreed within 0.05 eV on a centre and 1 point on a share nine times in ten, but another choice of orbitals often changes a share by 10 to 60% of itself, and typically moves a centre by 0.1 eV, or by 0.3 for an early metal's d and 0.7 for a metal's p."}, "notes": ["Our DFT code projects the states on free atoms' orbitals, made orthogonal by Löwdin's method, and our own script averages over energy, so counts and shares are approximate.", "A shell's centre is the mean energy of the middle 80% of its filled states, over all its element's atoms, and its marks are the means around their 10% and 90% points. Its count includes its share of the bonds, so a formally empty shell has one too.", "Energies are from the Fermi level, and states are counted down to −12 eV, or −17 for Tl 6s and Tl 6p. A shell may have gaps between its marks, so its centre is a mean and needn't be a level. Weight in a distant band can pull a mark far out, and the centre too.", "Densities of states are of both spins, and are converged to about 5%, except beside narrow peaks and in dips. Those at the Fermi level are averaged over about 0.1 eV, so beside a steep edge they take in its tail.", "The rest of the states lies in shells that aren't named, such as most elements' outer s, or in no orbital, as between the atoms. Most metals' empty p shells aren't projected on, so their neighbours' counts and shares take in part of that weight.", "These states are calculated without spin–orbit coupling, which would split Pt 5d and Tl 6p.", "The remaining notes are on the crystal's structure and ground state.", "A real form can lie above another if it is made at high pressure or temperature. DFT can also misrank two forms, as r²SCAN puts rutile above anatase, and hcp Co above bcc."], "structure": {"cell": {"a": 6.928, "c": 5.648}, "sites": [["Pt", "4a", 0, 0, 0.25], ["Tl", "8h", 0.1606, 0.6606, 0]], "relaxed_in": "r²SCAN", "starting_structure": "a measured one from the Crystallography Open Database"}, "values": {"filled_shells": {"Pt 5d": {"electrons_per_atom": 9.0, "centre_eV": -3.0, "lower_mark_eV": -5.0, "upper_mark_eV": -1.6}, "Tl 6s": {"electrons_per_atom": 1.4, "centre_eV": -6.15, "lower_mark_eV": -9.3, "upper_mark_eV": -1.6}, "Tl 6p": {"electrons_per_atom": 1.6, "centre_eV": -3.99, "lower_mark_eV": -8.8, "upper_mark_eV": -0.7}}, "states_at_the_fermi_level_per_eV_per_atom": 0.36, "mean_states_per_eV_per_atom_in_ranges_from_the_fermi_level": {"−1.5 to 0 eV": 0.4, "−0.3 to 0 eV": 0.29, "0 to 0.3 eV": 0.49, "0 to 1.5 eV": 0.43}, "shares_at_the_fermi_level_percent": {"Tl 6p": 58, "Pt 5d": 22, "Tl 6s": 12, "the rest": 8}, "states_at_the_fermi_level_per_eV_per_atom_of_its_element": {"Pt 5d": 0.24, "Tl 6s": 0.064, "Tl 6p": 0.32}}, "ground_state": {"method": "r²SCAN", "program": "our DFT code", "energy_above_hull_meV_per_atom": 25, "magnetic_order": "none"}, "notes_on_the_results": {"notes": ["Within 1.5 eV of the Fermi level the density of states, per eV and atom and averaged over about 0.1 eV, is highest (0.63) at −1.15 eV. Within 1.5 eV of the Fermi level it is lowest (0.28) at −0.20 eV.", "The remaining notes are on the crystal's structure and ground state.", "Another structure of this formula, one built by analogy with a form of PtIn₂, in space group Fm-3m, lies 21 meV per atom below the crystal."]}, "run_times": {"this_property": ["Our DFT code, r²SCAN single point with density of states (6 atoms, 8×8×8 k-mesh, 15×15×15 k-mesh for the density of states): 12 s on 16 vCPUs (AMD EPYC)."]}}